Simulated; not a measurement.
{"formula": "TiAuIn", "space_group": "P6_3/mmc", "property": "relaxed structure and formation energy", "method": {"name": "r²SCAN", "program": "our DFT code", "known_error": "On alloys and other crystals with few anions or none in our tests, it missed measured formation enthalpies by 0.05 eV per atom and volumes by 1.5% on average. Its competing phases and elements may have used any of our builds. Put on one zero, their energies agreed within 0.13 meV per atom in nine of ten, but about one magnetic run in fifty ended in another state."}, "notes": ["A learned potential took the relaxation's first steps, and DFT finished it. No distortion of lower symmetry was looked for, except any that an order of spins or orbitals brings, so the crystal may be unstable against one.", "The values with spin–orbit coupling rest on a further run, with no atom moved and the spins started along c. All the others leave it out. In our tests on six compounds, our DFT code and VASP differed by 0.01 eV per atom on average in the coupling's effect on the formation energy.", "The hull is built from a list of measured and predicted phases of these elements, in the same method. Most of those were relaxed by a learned potential and then loosely by DFT, which in a few left the potential's cell as it was.", "In our tests the cohesive energies of 22 transition metals missed by 0.4 eV per atom on average, and a compound carries its elements' errors in proportion.", "The states at the Fermi level are averaged over about 0.1 eV.", "The formation energy is relative to ω-Ti (lower in r²SCAN than its usual form), fcc Au and tetragonal In.", "r²SCAN can give a metal moments that are too large, or that the real one lacks, and can choose the wrong order."], "caution": "Some of these results are doubtful; see the notes after them.", "structure": {"cell": {"a": 4.663, "c": 5.998}, "sites": [["Ti", "2a", 0, 0, 0], ["Au", "2c", "1/3", "2/3", 0.25], ["In", "2d", "1/3", "2/3", 0.75]], "relaxed_in": "r²SCAN", "before_relaxation": {"source": "a calculated one from the Alexandria database", "space_group": "P6_3/mmc", "cell": {"a": 4.685, "c": 5.954}, "sites": [["Ti", "2a", 0, 0, 0], ["Au", "2c", "1/3", "2/3", 0.25], ["In", "2d", "1/3", "2/3", 0.75]]}}, "values": {"formation_energy_eV_per_atom": -0.342, "energy_above_hull_meV_per_atom": 46, "cohesive_energy_eV_per_atom": 3.84, "band_gap_eV": 0.0, "states_at_fermi_level_per_eV_per_atom": 0.42, "unenhanced_sommerfeld_coefficient_mJ_per_K2_per_mol_of_atoms": 0.99, "density_g_per_cm3": 10.58, "volume_Å3_per_atom": 18.82, "magnetic_order": "antiferromagnetic", "kind_of_order_is_decided_in_this_method": true, "net_moment_μB_per_formula_unit": 0.0, "formation_energy_with_spin_orbit_eV_per_atom": -0.363, "band_gap_with_spin_orbit_eV": 0.0, "states_at_fermi_level_with_spin_orbit_per_eV_per_atom": 0.43, "dimensions_of_bonding": 3, "is_polar": false, "nearest_neighbours_Å": {"Au–In": 2.69, "Ti–Ti": 3.0}, "neighbours": {"Ti": "2 Ti at 3.00 Å, 6 Au at 3.08 Å and 6 In at 3.08 Å", "Au": "5 In (3 at 2.69 and 2 at 3.00 Å) and 6 Ti at 3.08 Å", "In": "5 Au (3 at 2.69 and 2 at 3.00 Å) and 6 Ti at 3.08 Å"}, "lowest_mixture_of_other_formulas": [{"formula": "Ti2AuIn", "space_group": "I4/mmm", "share_of_atoms": 0.444, "formation_energy_eV_per_atom": -0.399, "structure_is_from": "our own calculations"}, {"formula": "AuIn2", "space_group": "Fm-3m", "share_of_atoms": 0.333, "formation_energy_eV_per_atom": -0.312, "structure_is_from": "the Materials Project"}, {"formula": "TiAu", "space_group": "Pmma", "share_of_atoms": 0.222, "formation_energy_eV_per_atom": -0.478, "structure_is_from": "the Materials Project"}], "energy_above_that_mixture_meV_per_atom": 46}, "notes_on_the_results": {"notes": ["Another structure of this formula, one built by analogy with a form of ZrAuIn, in space group F-43m, lies 42 meV per atom below the crystal. That structure has a formation energy of −0.384 eV per atom and 20.7 Å³ per atom, and is listed with 3 atoms in its primitive cell. On its own mesh of k-points, that structure's gap is 0.6 eV in r²SCAN (a full calculation, which looks between those k-points, may find it up to 1 eV narrower, or closed).", "The relaxed crystal is itself among the listed phases, one built by analogy with a form of TiAuAl.", "In its magnetic order, a distortion strains the crystal by up to 1.3% and shifts atoms by up to 0.05 Å, which is averaged out in the structure that is given."]}, "run_times": {"relaxation_and_ground_state": ["The learned potential PET-MAD, first guess at the structure, which DFT may not use (6 atoms): 14 s on 4 vCPUs (AMD EPYC).", "Our DFT code, r²SCAN single point, 3 runs (6 atoms, spin-polarised): from 10 s (384 k-points, light settings) to 66 s (1,089 k-points) on 4 vCPUs, summing to 89 s.", "Our DFT code, r²SCAN relaxation, with its SCF unconverged (6 atoms, 448 k-points, spin-polarised): 24 s on 16 vCPUs (AMD EPYC).", "Our DFT code, r²SCAN relaxation, 2 runs (6 atoms, spin-polarised): 36 s (1,089 k-points, 4 steps) and 2.2 min (448 k-points, 6 steps) on 16 vCPUs (AMD EPYC).", "Our DFT code, r²SCAN single point, 3 runs (light settings): from 4 s (6 atoms, 384 k-points) to 25 s (6 atoms, 384 k-points, spin-polarised) on 4 vCPUs, summing to 42 s.", "Our DFT code, r²SCAN single point, 8 runs (12 atoms, spin-polarised): from 6 s (192 k-points, light settings) to 36 s (400 k-points) on 16 vCPUs, summing to 1.8 min.", "Our DFT code, r²SCAN relaxation, 2 runs (12 atoms, 180 k-points, spin-polarised): 19 s (5 steps) and 34 s (4 steps) on 16 vCPUs (Intel Xeon).", "Our DFT code, r²SCAN single point with band energies (12 atoms, 400 k-points, bands at 206 k-points, spin-polarised): 28 s on 16 vCPUs (AMD EPYC).", "Our DFT code, r²SCAN single point with density of states (12 atoms, 108 k-points, 864-point k-mesh for the density of states, spin-polarised): 19 s on 16 vCPUs (AMD EPYC).", "Our DFT code, r²SCAN+SOC single point with density of states (12 atoms, 108 k-points, 864-point k-mesh for the density of states): 67 s on 16 vCPUs (AMD EPYC).", "Together these used 2.2 vCPU-hours."]}}